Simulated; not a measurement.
{"formula": "PbSnTe2", "space_group": "R3m", "property": "quasiparticle band gap", "method": {"name": "G₀W₀ from r²SCAN, without phonons or spin–orbit coupling", "program": "dft", "known_error": "In our tests on nine simple compounds of Tl, Pb or Bi, G₀W₀ from r²SCAN was 0.7 eV too wide on average without spin–orbit coupling."}, "notes": ["Spin–orbit coupling on Pb, Sn and Te can narrow the gap by tenths of an eV or more where their p or d states form a band edge, above all a degenerate one.", "The DFT code gives the quasiparticle levels, and our own scripts extrapolate them in plane waves and k-points and interpolate them onto a denser mesh of k-points.", "Coordinates of k are in the reciprocal axes of the conventional cell."], "caution": "The crystal's structure or ground state is in some doubt; see the notes after the results.", "structure": {"cell": {"a": 4.42, "c": 24.235}, "sites": [["Pb", "3a", 0, 0, 0], ["Sn", "3a", 0, 0, 0.172], ["Te", "3a", 0, 0, 0.5937], ["Te", "3a", 0, 0, 0.7713]], "relaxed_in": "r²SCAN+rVV10", "starting_structure": "a calculated one from the Alexandria database"}, "values": {"band_gap_eV": 0.65, "gap_type": "indirect", "valence_top_at": "Γ", "conduction_bottom_at": "near k = (0.17, 0.41, 1)", "least_direct_gap_eV": 1.33, "least_direct_gap_at": "near k = (0.03, 0.01, 0)", "numerical_error_eV": 0.07, "quasiparticle_weight_at_valence_top": 0.77, "quasiparticle_weight_at_conduction_bottom": 0.78, "gap_between_the_same_states_in_r²SCAN_eV": 0.35, "gap_between_the_same_states_with_bare_exchange_eV": 2.9, "band_gap_with_spin_orbit_eV": null}, "ground_state": {"method": "r²SCAN+rVV10", "program": "dft", "energy_above_hull_meV_per_atom": 58, "band_gap_eV": 0.33, "band_gap_with_spin_orbit_eV": 0.0, "magnetic_order": "none"}, "notes_on_the_results": {"notes": ["G₀W₀ starts from r²SCAN without rVV10, whose gap on this structure is 0.35 eV.", "On 108 k-points, with the screening and the empty bands cut off at 100 eV, G₀W₀'s gap is an unconverged 0.44 eV. Extrapolating the mesh, from 50 and 108 points, changes that by +0.03 eV. Extrapolating the basis, by runs with harder PAW files and cutoffs of up to 260 eV on a coarser mesh, and by a remainder that is fitted to higher cutoffs in small cells, changes it by +0.18 eV. An edge lies between the mesh's points, where the correction is interpolated. The numerical error is about ±0.07 eV, mostly from the basis.", "The gap with spin–orbit coupling isn't given as a value. The coupling leaves r²SCAN with little or no gap. Adding its shifts all the same would leave 0.32 eV, which may be far out.", "The remaining notes are on the crystal's structure and ground state.", "Another structure of this formula, one from the Materials Project in space group R-3m, lies 53 meV per atom below the crystal."]}, "run_times": {"this_property": ["G₀W₀@r²SCAN quasiparticle energies with their ground state, 5 runs (4 atoms): from 8 s (4 k-points, 340 bands, 100 eV screening cutoff) to 26 s (4 k-points, 1,339 bands, 260 eV screening cutoff) on 4 vCPUs (AMD EPYC), summing to 80 s.", "G₀W₀@r²SCAN quasiparticle energies with their ground state (4 atoms, 108 k-points, 340 bands, 100 eV screening cutoff): 17 s on 16 vCPUs (AMD EPYC).", "r²SCAN+rVV10 single point with band energies, 2 runs (4 atoms, 196 k-points): 8 s (bands at 4 k-points) and 9 s (bands at 22 k-points) on 4 vCPUs (AMD EPYC).", "r²SCAN single point, 2 runs (4 atoms): 5 s (75 k-points) and 8 s (338 k-points) on 4 vCPUs (AMD EPYC).", "r²SCAN single point with band energies, 5 runs (4 atoms, 196 k-points): from 7 s (bands at 26 k-points) to 13 s (bands at 99 k-points) on 4 vCPUs (AMD EPYC), summing to 45 s.", "r²SCAN+SOC single point with band energies (4 atoms, 108 k-points, with a search for the band edges over many further k-points): 9 s on 16 vCPUs (AMD EPYC).", "Together these used 17 vCPU-minutes."]}}